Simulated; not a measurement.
{"formula": "Na2OsCdH6", "space_group": "P-3m1", "property": "band gap", "method": {"name": "HSE06, without phonons or spin–orbit coupling, but for the values that name the coupling", "program": "dft", "known_error": "In our tests on 13 compounds of Ru, Rh or Os without moments, to which it gave under 2.3 eV, HSE06's gap was always wider than the measured one, by 0.35 eV on average."}, "notes": ["If this gap lies between the filled and the empty d levels of Os, excitations within that shell can absorb light far below it.", "The change that spin–orbit coupling makes to the gap is from HSE06 made self-consistent with it."], "values": {"band_gap_eV": 3.17, "gap_type": "indirect", "valence_top_at": "M", "conduction_bottom_at": "L", "least_direct_gap_eV": 3.46, "least_direct_gap_at": "L", "band_gap_with_spin_orbit_eV": 3.11, "least_direct_gap_with_spin_orbit_eV": 3.34}, "structure": {"cell": {"a": 5.357, "c": 5.255}, "sites": [["Na", "2d", "1/3", "2/3", 0.1306], ["Os", "1a", 0, 0, 0], ["Cd", "1b", 0, 0, 0.5], ["H", "6i", 0.156, 0.844, 0.8259]], "relaxed_in": "r²SCAN", "starting_structure": "a calculated one from the Alexandria database"}, "ground_state": {"method": "r²SCAN", "program": "dft", "energy_above_hull_meV_per_atom": 33, "band_gap_eV": 2.32, "band_gap_with_spin_orbit_eV": 2.29, "magnetic_order": "none"}, "run_times": {"this_property": ["HSE06 single point with band energies, 2 runs (10 atoms): 6 s (36 k-points, bands at 2 k-points) and 19 s (5×5×5 k-mesh, bands at 5 k-points) on 16 vCPUs (Intel Xeon).", "HSE06+SOC single point with band energies (10 atoms, 36 k-points, bands at 2 k-points): 56 s on 16 vCPUs (Intel Xeon).", "Together these used 22 vCPU-minutes."]}}